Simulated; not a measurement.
{"title": "On SnF₄(001), one Sn atom takes 2 NH₂ in exchange for the surface's halide", "sort": "ligand exchange", "process": "A model of a step in thermal atomic layer etching. Materials and reagents are varied systematically, so this pair needn't be a known or workable etch.", "surface": "SnF₄(001). The reacting atom is one of the top Sn atoms, chosen for its low coordination. It starts with 6 F as neighbours, of which 2 F are terminal.", "notation": "Each energy is that of its equation's right side less the left, so it's negative where energy is released. What isn't in square brackets is a gas.", "series": [{"series": "On fluorides and fluorinated surfaces, a metal atom takes 2 NH₂ in exchange for the surface's halide", "what_changes": "the surface", "here": "SnF₄(001)"}, {"series": "On SnF₄(001), one Sn atom takes 2 of an anionic ligand in exchange for the surface's halide", "what_changes": "the ligand", "here": "NH₂"}, {"series": "On SnF₄(001), one Sn atom takes one NH₂ after another", "what_changes": "their number", "here": 2}], "method": {"slab": "The slab was cut from the crystal, at r²SCAN+rVV10's lattice, as a stoichiometric and nonpolar one whose ending the learned potential PET-MAD chose. Both its sides were relaxed in r²SCAN+rVV10 before its lowest atoms were held. For this record DFT relaxed all but the 40 held atoms of the slab's 150 (Sn₃₀F₁₂₀), in a periodic cell of 12.84 by 12.84 Å at 90° (1.65 nm²) that is 30 Å high.", "dft": "Plane-wave PAW DFT in our DFT code, with a cutoff of 570 eV (around which the plane waves fade out), the Γ point alone, Gaussian smearing of 0.02 eV and a dipole correction. Each gas is one molecule in a box, at the same cutoff. Structures were converged on r²SCAN+rVV10's own forces, to 0.03 eV/Å unless a doubt says otherwise, by our optimiser, in which a learned potential only chooses the next point. Each energy is then a single point with a search for lower electronic states, magnetic ones included. The values in HSE06-D3(BJ), rev-vdW-DF2, RPBE and ωB97M-V are such single points on r²SCAN+rVV10's structures, and not those methods' own minima or saddles. RPBE has no dispersion term, so can put a state that dispersion binds, as it does a large adsorbed molecule, far too high.", "search": "Each changed surface was searched with the potential PET-MAD-S 1.6, learned from r²SCAN without spin, with D3(BJ) added, in 144 to 480 relaxations from random starts, short hot dynamics, ligands placed anew and hops of anions. Only forms in which every ligand is whole and bonded to the reacting atom, and no other metal atom has moved by over 1.6 Å, were counted. Those counts include a deeper search, from new starts and with more moves of anions, for the surface with 2 NH₂ on its Sn atom and 2 F fewer and the surface without its Sn atom and 4 F. The vacancy was also searched without the limit on moves, which gained 0.1 eV at most. Molecules' shapes and spins were searched with the learned potential OrbMol-v2. DFT relaxed the lowest one or few of each, and its own lowest is given. A lower form may exist.", "crystal": "The bulk crystal is SnF₄ in the space group I4/mmm, relaxed in r²SCAN+rVV10, with a 6×6×7 mesh of k-points."}, "known_errors": ["This sort missed our check against the temperatures at which chlorosilanes and TiCl₄ begin to etch fluoride powders, which tests only an order. Over 17 cases, the energy of an atom's whole removal from one flat face in r²SCAN+rVV10 put 28 of 38 like pairs (74%) in the measured order, where the mark was 75% and chance gives 50%. Those cases rest on seven slabs, and no other ligand or sort of surface was tested.", "A search with twice the effort and another seed led DFT to a form of one of the changed surfaces over 0.1 eV lower in 11 of 46 repeated cases (by up to 1.33 eV). Those repeats were made without any deeper search. On halides, slabs with 1.5 to 2.1 times the atoms changed 12 cases' energies by 0.076 eV on average (2.1% of their mean size), and by at most 0.22. VASP, on the same structures and where it found the same total moments, changed 26 cases' energies by 0.035 eV on average (1.3% of their mean size), and by at most 0.18. A finer k-mesh changed 24 cases' energies by 0.007 eV on average (0.2% of their mean size), and by at most 0.08.", "With two or more ligands on the atom, one search alone can miss a far lower form. ", "Molecules and crystals passed our check of the changes between like cases, against measured or tabulated enthalpies, which include the vibrations that these energies lack. r²SCAN+rVV10's mean errors, with their shares of the enthalpies' mean size, were 0.17 eV (5%) for 19 sublimations of halides, 0.10 eV (9%) for 13 gaseous dimers and adducts, 0.31 eV (33%) for 9 gas reactions that each exchange two to four F for Cl (half of it from InF₃ alone) and 0.33 eV (35%) for 4 reactions that form gaseous acetylacetonates. In the first two groups its values mostly lie above the enthalpies. On r²SCAN+rVV10's structures the four shares were 4, 8, 50 and 52% in HSE06-D3(BJ); 11, 10, 39 and 46% in rev-vdW-DF2; 43, 42, 41 and 53% in RPBE; 4, 5, 35 and 24% in ωB97M-V.", "Energies are electronic ones, extrapolated to no smearing, with no zero-point, thermal or entropy terms and no spin–orbit coupling. They hold for this slab and coverage, and the slab's size wasn't varied for this case.", "These are differences between minima. No barrier was calculated, nor any decomposition of the ligands, and each gas is the one written molecule, though some would condense or form larger ones."], "values": [{"quantity": "energy to take up the last ligand from its acid", "definition": "[the surface with 1 NH₂ on its Sn atom and 1 F fewer] + NH₃ → [the surface with 2 NH₂ on its Sn atom and 2 F fewer] + HF", "eV": {"r²SCAN+rVV10": 0.14, "HSE06-D3(BJ)": -0.09, "rev-vdW-DF2": -0.2, "RPBE": -0.23, "ωB97M-V": 0.09}, "agreement": "The 4 methods with dispersion disagree on the sign, and span 0.34 eV, at least twice the size of r²SCAN+rVV10's value. RPBE, without dispersion, has the opposite sign to r²SCAN+rVV10."}, {"quantity": "energy for the atom to leave with its ligands", "definition": "[the surface with 2 NH₂ on its Sn atom and 2 F fewer] → [the surface without its Sn atom and 4 F] + SnF₂(NH₂)₂", "eV": {"r²SCAN+rVV10": 5.15, "HSE06-D3(BJ)": 4.78, "rev-vdW-DF2": 4.2, "RPBE": 2.33, "ωB97M-V": 4.86}, "agreement": "The 4 methods with dispersion agree on the sign, and span 0.95 eV, or 18% of r²SCAN+rVV10's value. RPBE, without dispersion, has the same sign as r²SCAN+rVV10."}, {"quantity": "energy for the atom to leave as its plain halide", "definition": "[the starting surface] → [the surface without its Sn atom and 4 F] + SnF₄", "eV": {"r²SCAN+rVV10": 4.56, "HSE06-D3(BJ)": 4.04, "rev-vdW-DF2": 3.28, "RPBE": 1.47, "ωB97M-V": 4.3}, "agreement": "The 4 methods with dispersion agree on the sign, and span 1.28 eV, or 28% of r²SCAN+rVV10's value. RPBE, without dispersion, has the same sign as r²SCAN+rVV10."}, {"quantity": "energy of the whole removal from this site", "definition": "[the starting surface] + 2 NH₃ → [the surface without its Sn atom and 4 F] + SnF₂(NH₂)₂ + 2 HF", "eV": {"r²SCAN+rVV10": 5.37, "HSE06-D3(BJ)": 4.65, "rev-vdW-DF2": 3.97, "RPBE": 2.27, "ωB97M-V": 4.97}, "agreement": "The 4 methods with dispersion agree on the sign, and span 1.40 eV, or 26% of r²SCAN+rVV10's value. RPBE, without dispersion, has the same sign as r²SCAN+rVV10."}, {"quantity": "energy of the whole removal from the bulk crystal", "definition": "[one Sn atom's share of the bulk crystal] + 2 NH₃ → SnF₂(NH₂)₂ + 2 HF", "eV": {"r²SCAN+rVV10": 2.93, "HSE06-D3(BJ)": 2.35, "rev-vdW-DF2": 2.16, "RPBE": 1.09, "ωB97M-V": 2.63}, "agreement": "The 4 methods with dispersion agree on the sign, and span 0.77 eV, or 26% of r²SCAN+rVV10's value. RPBE, without dispersion, has the same sign as r²SCAN+rVV10."}], "states": {"about": "All of these are r²SCAN+rVV10's, unless a key names another method. An atom's number is its place in the cell, and a bonded neighbour is any atom within about 1.3 times the sum of the covalent radii. A slab's gap and edges are those of the whole thin slab at its k-points, surface states and underside included, so they aren't the material's own. Where a molecule has no bound empty level, its LUMO is a state of its box. The dipole is the whole cell's, and is positive where its positive end is on top. Numbers differ from state to state. Positions are those of the reacting atom, its ligands and their bonded neighbours, or of the atoms around a vacancy, with the vacuum along +z.", "each": [{"state": "the starting surface", "formula": "Sn₃₀F₁₂₀", "bonded_neighbours_Å": {"Sn13": "F79 1.87, F80 1.89, F78 2.03, F83 2.03, F117 2.03, F92 2.03"}, "bonds_that_tie_it_to_the_surface_Å": {"Sn13": [2.03, 2.03, 2.03, 2.03]}, "bader_charges_e": {"Sn13": 2.87}, "gap_eV": {"r²SCAN+rVV10": 4.47, "HSE06-D3(BJ)": 5.94}, "band_edges_from_the_vacuum_eV": {"r²SCAN+rVV10": {"highest_filled": -11.32, "lowest_empty": -6.85}, "HSE06-D3(BJ)": {"highest_filled": -12.55, "lowest_empty": -6.61}}, "dipole_e_Å": 0.0, "positions_Å": "Sn13 6.42 0.00 15.54; F78 7.06 1.93 15.56; F79 6.42 0.00 17.41; F80 6.42 0.00 13.65; F83 8.35 -0.64 15.56; F92 5.78 -1.93 15.56; F117 4.49 0.64 15.56"}, {"state": "the surface with 1 NH₂ on its Sn atom and 1 F fewer", "formula": "Sn₃₀NH₂F₁₁₉", "other_starts_relaxed_by_dft_lie_higher_by_eV": [0.0, 0.0, 0.16], "bonded_neighbours_Å": {"Sn13": "F80 1.90, F79 1.90, F78 2.05, F83 2.05, F92 2.05, N150 2.14"}, "bonds_that_tie_it_to_the_surface_Å": {"Sn13": [2.05, 2.05, 2.05]}, "ligands'_bonds_to_metal_atoms_Å": ["NH₂: N150–Sn13 2.14, N150–Sn22 2.14"], "rise_from_its_starting_place_Å": 0.05, "bader_charges_e": {"Sn13": 2.76, "N150": -1.27, "sum over the ligands": -0.41}, "gap_eV": {"r²SCAN+rVV10": 3.92, "HSE06-D3(BJ)": 5.14}, "dipole_e_Å": 0.2}, {"state": "the surface with 2 NH₂ on its Sn atom and 2 F fewer", "formula": "Sn₃₀N₂H₄F₁₁₈", "other_starts_relaxed_by_dft_lie_higher_by_eV": [0.02, 0.16, 0.25], "bonded_neighbours_Å": {"Sn13": "F78 1.92, F79 1.92, F115 2.10, F82 2.10, N152 2.13, N149 2.13"}, "bonds_that_tie_it_to_the_surface_Å": {"Sn13": [2.1, 2.1]}, "ligands'_bonds_to_metal_atoms_Å": ["NH₂: N149–Sn13 2.13, N149–Sn16 2.12", "NH₂: N152–Sn10 2.12, N152–Sn13 2.13"], "rise_from_its_starting_place_Å": 0.2, "bader_charges_e": {"Sn13": 2.66, "N149": -1.31, "N152": -1.31, "sum over the ligands": -0.82}, "gap_eV": {"r²SCAN+rVV10": 3.79, "HSE06-D3(BJ)": 4.9}, "band_edges_from_the_vacuum_eV": {"r²SCAN+rVV10": {"highest_filled": -10.55, "lowest_empty": -6.76}, "HSE06-D3(BJ)": {"highest_filled": -11.42, "lowest_empty": -6.52}}, "dipole_e_Å": 0.04, "positions_Å": "Sn10 7.69 3.83 15.63; Sn13 6.42 0.00 15.74; Sn16 5.16 -3.83 15.63; F78 6.42 0.00 17.66; F79 6.42 0.00 13.82; F82 8.28 -0.98 15.72; F115 4.56 0.98 15.72; N149 5.19 -1.73 15.90; H150 4.86 -1.64 16.87; H151 4.42 -1.46 15.28; N152 7.65 1.73 15.90; H153 7.99 1.64 16.86; H154 8.42 1.46 15.27"}, {"state": "NH₃", "formula": "NH₃", "bonded_neighbours_Å": {"H1": "N2 1.01"}, "bader_charges_e": {"H1": 0.35, "N2": -1.05}}, {"state": "HF", "formula": "HF", "bonded_neighbours_Å": {"H1": "F2 0.92"}, "bader_charges_e": {"H1": 0.72, "F2": -0.72}}, {"state": "the surface without its Sn atom and 4 F", "formula": "Sn₂₉F₁₁₆", "other_starts_relaxed_by_dft_lie_higher_by_eV": [0.0, 0.07, 0.16], "bonded_neighbours_Å": {"F82": "Sn4 1.90", "F78": "Sn21 1.90", "F77": "Sn10 1.86", "F79": "Sn20 1.90", "Sn21": "F113 1.88, F78 1.90, F114 1.92, F123 2.08, F112 2.10, F143 2.13", "Sn15": "F92 1.86, F93 1.88, F102 2.00, F124 2.01, F91 2.04", "Sn10": "F77 1.86, F70 1.88, F67 2.00, F68 2.01, F69 2.04", "Sn20": "F105 1.89, F79 1.90, F111 2.02, F75 2.03, F99 2.04, F110 2.04"}, "gap_eV": {"r²SCAN+rVV10": 3.42, "HSE06-D3(BJ)": 4.88}, "dipole_e_Å": 0.05, "positions_Å": "Sn10 7.72 16.62 15.20; Sn15 5.11 9.08 15.18; Sn20 5.14 15.41 11.73; Sn21 2.71 14.12 15.61; F77 7.22 15.30 16.40; F78 4.50 13.52 15.63; F79 5.30 15.49 13.62; F82 8.34 12.18 15.63"}, {"state": "SnF₂(NH₂)₂", "formula": "SnN₂H₄F₂", "other_starts_relaxed_by_dft_lie_higher_by_eV": [0.07], "bonded_neighbours_Å": {"Sn1": "F2 1.92, F3 1.92, N7 2.00, N4 2.00"}, "bader_charges_e": {"Sn1": 2.4, "F2": -0.73, "F3": -0.73, "N4": -1.24, "N7": -1.24}, "homo_lumo_gap_eV": {"r²SCAN+rVV10": 4.94, "HSE06-D3(BJ)": 5.92}, "positions_Å": "Sn1 8.59 8.12 8.33; F2 7.90 9.42 9.56; F3 9.72 7.03 9.43; N4 9.83 8.82 6.93; H5 9.46 9.63 6.44; H6 10.73 9.08 7.32; N7 6.96 7.23 7.60; H8 7.16 6.36 7.14; H9 6.27 7.05 8.33"}, {"state": "SnF₄", "formula": "SnF₄", "bonded_neighbours_Å": {"Sn1": "F5 1.88, F4 1.88, F2 1.88, F3 1.88"}, "bader_charges_e": {"Sn1": 2.72, "F5": -0.68}}]}, "run_times": ["r²SCAN+rVV10 relaxation in our DFT code, with the learned potential PET-MAD choosing the steps, 18 runs (145 to 154 atoms): 55 to 207 s each on 16 vCPUs (AMD EPYC, Intel Xeon).", "r²SCAN+rVV10 single point in our DFT code, with a search for lower electronic states, 18 runs (145 to 154 atoms): 74 to 358 s each on 16 vCPUs (AMD EPYC, AMD EPYC 9755, Intel Xeon, Intel Xeon 6975P-C).", "search for low forms with the learned potential PET-MAD and D3(BJ), 7 runs (145 to 154 atoms): 1,938 to 8,498 s each on 16 vCPUs (AMD EPYC, Intel Xeon).", "search for low forms with the learned potential PET-MAD and D3(BJ) (150 atoms): 3,029 s on 32 vCPUs (AMD EPYC).", "rev-vdW-DF2 single point in our DFT code, with a search for lower electronic states, 5 runs (145 to 154 atoms): 54 to 144 s each on 16 vCPUs (AMD EPYC, Intel Xeon).", "RPBE single point in our DFT code, with a search for lower electronic states, 5 runs (145 to 154 atoms): 41 to 174 s each on 16 vCPUs (AMD EPYC, Intel Xeon).", "HSE06-D3(BJ) single point in our DFT code, with a search for lower electronic states, 2 runs (145 to 150 atoms): 19 to 20 s each on one H200.", "ωB97M-V single point in our DFT code, with a search for lower electronic states, 2 runs (145 to 150 atoms): 34 to 40 s each on one H200.", "HSE06-D3(BJ) single point in our DFT code, with a search for lower electronic states, 2 runs (152 to 154 atoms): 21 to 33 s each on one H100.", "ωB97M-V single point in our DFT code, with a search for lower electronic states, 2 runs (152 to 154 atoms): 44 to 48 s each on one H100.", "search for a molecule's low forms with the learned potential OrbMol-v2, 4 runs (2 to 9 atoms): 13 to 22 s each on 8 vCPUs (AMD EPYC, Intel Xeon).", "r²SCAN+rVV10 relaxation of a molecule in our DFT code, with the learned potential OrbMol-v2 choosing the steps, 5 runs (2 to 9 atoms): 12 to 27 s each on 16 vCPUs (AMD EPYC, Intel Xeon).", "r²SCAN+rVV10 single point of a molecule in our DFT code, with a search for lower electronic states, 5 runs (2 to 9 atoms): 32 to 81 s each on 8 vCPUs (AMD EPYC, AMD EPYC 9755, Intel Xeon).", "rev-vdW-DF2 single point of a molecule in our DFT code, with a search for lower electronic states, 4 runs (2 to 9 atoms): 18 to 50 s each on 8 vCPUs (AMD EPYC, AMD EPYC 9755, Intel Xeon).", "RPBE single point of a molecule in our DFT code, with a search for lower electronic states, 4 runs (2 to 9 atoms): 9 to 29 s each on 8 vCPUs (AMD EPYC, AMD EPYC 9755, Intel Xeon).", "HSE06-D3(BJ) single point of a molecule in our DFT code, with a search for lower electronic states, 2 runs (2 to 4 atoms): 19 to 54 s each on 8 vCPUs (AMD EPYC, Intel Xeon).", "ωB97M-V single point of a molecule in our DFT code, with a search for lower electronic states, 2 runs (2 to 4 atoms): 66 to 191 s each on 8 vCPUs (AMD EPYC, Intel Xeon).", "HSE06-D3(BJ) single point of a molecule in our DFT code, with a search for lower electronic states (9 atoms): 10 s on one H100.", "ωB97M-V single point of a molecule in our DFT code, with a search for lower electronic states (9 atoms): 17 s on one H100.", "HSE06-D3(BJ) single point of a molecule in our DFT code, with a search for lower electronic states (5 atoms): 10 s on one H200.", "ωB97M-V single point of a molecule in our DFT code, with a search for lower electronic states (5 atoms): 13 s on one H200.", "HSE06-D3(BJ) single point in our DFT code, with a search for lower electronic states (145 atoms): 587 s on 16 vCPUs (Intel Xeon 6975P-C).", "ωB97M-V single point in our DFT code, with a search for lower electronic states (145 atoms): 1,337 s on 16 vCPUs (AMD EPYC).", "r²SCAN+rVV10 single point of the bulk crystal in our DFT code, with a search for lower electronic states (5 atoms): 7 s on 16 vCPUs (AMD EPYC).", "rev-vdW-DF2 single point of the bulk crystal in our DFT code, with a search for lower electronic states (5 atoms): 5 s on 16 vCPUs (AMD EPYC).", "RPBE single point of the bulk crystal in our DFT code, with a search for lower electronic states (5 atoms): 6 s on 16 vCPUs (AMD EPYC).", "HSE06-D3(BJ) single point of the bulk crystal in our DFT code, with a search for lower electronic states (5 atoms): 16 s on one H200.", "ωB97M-V single point of the bulk crystal in our DFT code, with a search for lower electronic states (5 atoms): 18 s on one H100."]}